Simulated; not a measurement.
{"formula": "YMg4Pt15", "space_group": "P4/mmm", "property": "relaxed structure and formation energy", "method": {"name": "r²SCAN", "program": "our DFT code", "known_error": "On alloys and other crystals with few anions or none in our tests, it missed measured formation enthalpies by 0.05 eV per atom and volumes by 1.5% on average. Its competing phases and elements may have used any of our builds. Put on one zero, their energies agreed within 0.13 meV per atom in nine of ten, but about one magnetic run in fifty ended in another state."}, "notes": ["A learned potential took the relaxation's first steps, and DFT finished it. No distortion of lower symmetry was looked for, except any that an order of spins or orbitals brings, so the crystal may be unstable against one.", "The values with spin–orbit coupling rest on a further run, with no atom moved. All the others leave it out. In our tests on six compounds, our DFT code and VASP differed by 0.01 eV per atom on average in the coupling's effect on the formation energy.", "The hull is built from a list of measured and predicted phases of these elements, in the same method. Most of those were relaxed by a learned potential and then loosely by DFT, which in a few left the potential's cell as it was.", "In our tests the cohesive energies of 22 transition metals missed by 0.4 eV per atom on average, and a compound carries its elements' errors in proportion.", "The states at the Fermi level are averaged over about 0.1 eV.", "A label such as Mg1 counts that element's sites, in the structure's order.", "The formation energy is relative to hcp Y (ferromagnetic in r²SCAN, unlike the real metal; the moments lower that metal by about 40 meV per Y atom), hcp Mg and fcc Pt.", "Our list of phases has no other structure of this formula, so none was compared."], "values": {"formation_energy_eV_per_atom": -0.703, "energy_above_hull_meV_per_atom": 9, "cohesive_energy_eV_per_atom": 5.51, "band_gap_eV": 0.0, "states_at_fermi_level_per_eV_per_atom": 0.91, "unenhanced_sommerfeld_coefficient_mJ_per_K2_per_mol_of_atoms": 2.16, "density_g_per_cm3": 16.59, "volume_Å3_per_atom": 15.57, "magnetic_order": "none", "formation_energy_with_spin_orbit_eV_per_atom": -0.672, "band_gap_with_spin_orbit_eV": 0.0, "states_at_fermi_level_with_spin_orbit_per_eV_per_atom": 0.95, "dimensions_of_bonding": 3, "is_polar": false, "nearest_neighbours_Å": {"Mg–Pt": 2.77, "Pt–Pt": 2.77, "Y–Pt": 2.81}, "neighbours": {"Y": "12 Pt (4 at 2.81 and 8 at 2.91 Å) [cuboctahedron]", "Mg1 and Mg2": "12 Pt at 2.77 to 2.81 Å [cuboctahedron]", "Pt1": "4 Y at 2.81 Å and 8 Pt at 2.91 Å [cuboctahedron]", "Pt2, Pt3 and Pt4": "8 Pt at 2.77 to 2.81 Å and 4 Mg at 2.78 to 2.81 Å [cuboctahedron]", "Pt5": "8 Pt (2 at 2.77, 4 at 2.81 and 2 at 2.91 Å), 2 Mg at 2.78 Å and 2 Y at 2.91 Å [cuboctahedron]", "Pt6": "4 Mg at 2.77 Å and 8 Pt (2 at 2.77, 2 at 2.78 and 4 at 2.81 Å) [cuboctahedron]"}, "shortest_distances_of_other_pairs_Å": {"Mg–Mg": 3.86, "Y–Y": 3.97}, "lowest_mixture_of_other_formulas": [{"formula": "MgPt3", "space_group": "Pm-3m", "share_of_atoms": 0.8, "formation_energy_eV_per_atom": -0.625, "structure_is_from": "the Materials Project"}, {"formula": "YPt3", "space_group": "Pm-3m", "share_of_atoms": 0.2, "formation_energy_eV_per_atom": -1.057, "structure_is_from": "the Materials Project"}], "energy_above_that_mixture_meV_per_atom": 9}, "structure": {"cell": {"a": 3.97, "c": 19.763}, "sites": [["Y", "1a", 0, 0, 0], ["Mg", "2g", 0, 0, 0.2061], ["Mg", "2g", 0, 0, 0.4016], ["Pt", "1c", 0.5, 0.5, 0], ["Pt", "2e", 0, 0.5, 0.5], ["Pt", "2h", 0.5, 0.5, 0.2054], ["Pt", "2h", 0.5, 0.5, 0.4018], ["Pt", "4i", 0, 0.5, 0.1078], ["Pt", "4i", 0, 0.5, 0.3035]], "relaxed_in": "r²SCAN", "before_relaxation": {"source": "a guess, made by putting other elements into another crystal's structure, and relaxing or resizing it with learned potentials", "space_group": "P4/mmm", "cell": {"a": 3.983, "c": 19.703}, "sites": [["Y", "1a", 0, 0, 0], ["Mg", "2g", 0, 0, 0.2068], ["Mg", "2g", 0, 0, 0.4022], ["Pt", "1c", 0.5, 0.5, 0], ["Pt", "2e", 0, 0.5, 0.5], ["Pt", "2h", 0.5, 0.5, 0.2059], ["Pt", "2h", 0.5, 0.5, 0.4021], ["Pt", "4i", 0, 0.5, 0.1084], ["Pt", "4i", 0, 0.5, 0.3041]]}}, "notes_on_the_results": {"notes": ["The relaxed crystal is itself among the listed phases, one built by analogy with a form of YMg₄Pd₁₅.", "No lower state came from starting with parallel or opposed spins."]}, "run_times": {"relaxation_and_ground_state": ["The learned potential PET-MAD, first guess at the structure, which DFT may not use (20 atoms): 10 s on 4 vCPUs (AMD EPYC).", "Our DFT code, r²SCAN single point, 20 runs (20 atoms): from 24 s (32 k-points, spin-polarised) to 94 s (98 k-points, spin-polarised, light settings) on 4 vCPUs (Intel Xeon), summing to 16 min.", "Our DFT code, r²SCAN single point, 4 runs (20 atoms): from 23 s to 30 s (both of those: 98 k-points, spin-polarised, light settings) on 16 vCPUs (Intel Xeon), summing to 1.7 min.", "Our DFT code, r²SCAN relaxation, 2 runs (20 atoms, 4 steps): 8 s (128 k-points) and 45 s (676 k-points) on 16 vCPUs.", "Our DFT code, r²SCAN single point with band energies (20 atoms, 144 k-points, bands at 96 k-points): 33 s on 16 vCPUs (Intel Xeon).", "Our DFT code, r²SCAN single point with density of states (20 atoms, 50 k-points, 400-point k-mesh for the density of states): 21 s on 16 vCPUs (Intel Xeon).", "Our DFT code, r²SCAN+SOC single point with density of states (20 atoms, 50 k-points, 400-point k-mesh for the density of states): 57 s on 16 vCPUs (Intel Xeon).", "Together these used 2.2 vCPU-hours."]}}